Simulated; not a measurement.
{"formula": "K2ScSi4O10F", "space_group": "I4/m", "property": "lattice thermal conductivity", "of": {"temperature_K": 300}, "method": {"name": "the phonons' Boltzmann equation with three-phonon, four-phonon and isotope scattering, and wave-like tunnelling between branches, on forces from r²SCAN", "program": "The DFT code, and phono3py 4.13, with our own scripts for the force constants, the four-phonon rates and the isotopes' scattering", "known_error": "In our test of r²SCAN near 300 K on 44 crystals that are bonded in three dimensions, it lay typically 13% above single crystals' measured values and 50% above polycrystals', and one in ten was off by a factor of 2. Our first tests had four-phonon rates from the quartic constants alone. With this record's method, on r²SCAN's or r²SCAN+rVV10's forces from the DFT code, 68 crystals' conductivities near 300 K lay a median of 12% above their measured values, and missed them by a factor of 1.3 on average. Most of those have no molecular ion."}, "notes": ["The conductivity is a mean over directions, for the perfect lattice as it is at 0 K, whether or not that survives to this temperature.", "The force constants were fitted to the forces in 40 randomly displaced supercells, with Born charges found by perturbation theory with r²SCAN.", "The strongest bonds set the cubic forces' share, which says little of a loosely held atom.", "The carriers' medians are weighted by the heat that each mode carries, and that of the free path needn't be the product of the other two. These medians follow whichever modes still carry the heat, so more scattering can raise them.", "Branches are counted from the lowest at each wavevector.", "The phonons' mesh has 90 wavevectors, and a listed mode's share of the heat is that of all its equivalent wavevectors together. The modes nearest Γ also stand for the longer waves that the mesh misses, so their shares, and those of the lowest frequencies, depend on the mesh. The four-phonon rates are sampled at random, so the lifetime and share of a mode that is scattered mostly that way can be far off.", "Tunnelling between branches is in the conductivity, and is left out of the shares of the heat and of the medians.", "An element's sites are numbered in the order in which the structure lists them.", "Wavevectors q are in the reciprocal axes of the conventional cell.", "The remaining notes are on the crystal's structure and ground state.", "The gap in r²SCAN is typically 20 to 30% too narrow, by our tests."], "values": {"conductivity_W_per_m_K": 2.0, "conductivity_by_axis_W_per_m_K": {"a": 1.8, "b": 1.8, "c": 2.2}, "isotopically_pure_conductivity_W_per_m_K": 2.0, "conductivity_in_100_nm_grains_W_per_m_K": 1.8, "conductivity_by_axis_within_one_100_nm_grain_W_per_m_K": {"a": 1.7, "b": 1.7, "c": 2.1}, "frequency_below_which_heat_is_carried_in_100_nm_grains_cm-1": {"50%": 107, "90%": 424}, "percent_of_heat_by_the_lowest_three_branches_in_100_nm_grains": 33, "lattice_thermal_diffusivity_mm2_per_s": 0.99, "isochoric_heat_capacity_MJ_per_m3_K": 1.97, "heat_carriers": {"median_free_path_nm": 2.9, "median_speed_km_per_s": 2.2, "median_lifetime_ps": 1.8, "percent_of_heat_capacity_that_carries_half_the_heat": 3.6}, "frequency_below_which_heat_is_carried_cm-1": {"50%": 98, "90%": 411}, "percent_of_heat_by_frequency_cm-1": {"0 to 50": 20, "50 to 100": 32, "100 to 150": 12, "150 to 200": 7, "200 to 250": 8, "250 to 300": 3, "300 to 350": 3, "350 to 400": 4, "400 to 450": 3, "450 to 500": 3, "over 500": 5}, "percent_of_heat_by_branch": {"1": 14, "2": 20, "3": 5, "4": 1, "5": 2, "6": 2, "7 to 108": 56}, "modes_that_carry_the_most_heat": [{"branch": 2, "at": "q = (1/3, 0, 0)", "equivalent_wavevectors": 4, "frequency_cm-1": 38, "speed_km_per_s": 3.6, "lifetime_ps": 13, "percent_of_heat": 9.5}, {"branch": 1, "at": "q = (1/3, 1/3, 0)", "equivalent_wavevectors": 4, "frequency_cm-1": 53, "speed_km_per_s": 3.5, "lifetime_ps": 8.4, "percent_of_heat": 4.8}, {"branch": 3, "at": "q = (0, 0, 1/5)", "equivalent_wavevectors": 2, "frequency_cm-1": 58, "speed_km_per_s": 6.1, "lifetime_ps": 4.3, "percent_of_heat": 3.5}, {"branch": 2, "at": "q = (0, 0, 1/5)", "equivalent_wavevectors": 2, "frequency_cm-1": 29, "speed_km_per_s": 3.1, "lifetime_ps": 14, "percent_of_heat": 2.7}, {"branch": 1, "at": "q = (0, 0, 1/5)", "equivalent_wavevectors": 2, "frequency_cm-1": 29, "speed_km_per_s": 3.1, "lifetime_ps": 14, "percent_of_heat": 2.7}, {"branch": 2, "at": "q = (1/3, 1/3, 0)", "equivalent_wavevectors": 4, "frequency_cm-1": 62, "speed_km_per_s": 3.4, "lifetime_ps": 5.0, "percent_of_heat": 2.7}, {"branch": 7, "at": "q = (1/3, 0, 1/5)", "equivalent_wavevectors": 8, "frequency_cm-1": 93, "speed_km_per_s": 3.7, "lifetime_ps": 2.0, "percent_of_heat": 2.4}, {"branch": 2, "at": "q = (1/3, 0, 1/5)", "equivalent_wavevectors": 8, "frequency_cm-1": 53, "speed_km_per_s": 2.9, "lifetime_ps": 3.2, "percent_of_heat": 2.4}], "heat_capacity_weighted_anharmonic_linewidth_percent_of_frequency": 2.8, "cubic_forces_at_classical_thermal_displacements_percent_of_harmonic": 14, "four_phonon_percent_of_heat_carrying_phonons_scattering": 15, "tunnelling_percent_of_conductivity": 36}, "structure": {"cell": {"a": 11.221, "c": 8.169}, "sites": [["K", "8h", 0.1832, 0.1819, 0], ["Sc", "4e", 0, 0, 0.2551], ["Si", "16i", 0.0112, 0.6863, 0.3084], ["O", "8h", 0.183, 0.4466, 0], ["O", "16i", 0.0014, 0.1842, 0.2348], ["O", "16i", 0.1138, 0.6149, 0.2048], ["F", "2a", 0, 0, 0], ["F", "2b", 0, 0, 0.5]], "relaxed_in": "r²SCAN", "starting_structure": "a measured one from the Crystallography Open Database"}, "ground_state": {"method": "r²SCAN", "program": "dft", "energy_above_hull_meV_per_atom": 0, "magnetic_order": "none"}, "notes_on_the_results": {"notes": ["The isotopes' scattering is by Tamura's formula, with each atom's density of modes from our own sum over 9,259 wavevectors, in place of phono3py's widths.", "The four-phonon rates are our own sum of the golden rule. Beside the quartic constants, their amplitude has the cubic ones in second order, which cancel much of the quartic term where stiff bonds swing.", "Resonances, which the three-phonon rates already count, are subtracted from the four-phonon ones, and a rate that then falls below zero is set to zero.", "The conductivity may not be converged, since the mesh of phonons has only 90 wavevectors.", "The value along c is rough, since in the relaxation-time approximation it changes by 20% between a coarser mesh of phonons and this one.", "The conductivity would be 13% higher without four-phonon scattering, and unchanged in the relaxation-time approximation.", "Our own correction for the longest sound waves, which phono3py's mesh samples poorly, gives 9% of the conductivity.", "The grains' walls are taken to scatter every phonon. The conductivity in grains includes 0.71 W/(m K) of tunnelling, which was calculated again with the walls' scattering added to the modes' widths. The values by axis within one grain include tunnelling.", "Tunnelling isn't calculated again for the mean values without four-phonon scattering and with one isotope of each element, but is held at 0.70 W/(m K).", "By the fitted force constants, the lowest optical mode at Γ is 62 cm⁻¹, moving the atoms mostly perpendicular to c, with 60% of its kinetic energy on O (43% on O2 and 11% on O3), 22% on Si and 18% on K; and the lowest mode of the waves that double the cell, at q = (1/2, 0, 1/2), is 56 cm⁻¹, moving the atoms mostly perpendicular to c, with 60% of its kinetic energy on O (35% on O3 and 20% on O2), 16% on K and 16% on Si. A mode can be low because its atoms are heavy, so these shares needn't show which atom is held most loosely.", "A separate calculation of its harmonic spectrum, by frozen waves, found no imaginary mode at its own wavevectors."]}, "run_times": {"this_property": ["Drawing of randomly displaced supercells: 2 s on 4 vCPUs (AMD EPYC).", "r²SCAN single point, 44 runs: from 11 s (180 atoms, 1 k-point) to 36 s (144 atoms, 2×2×2 k-mesh) on 16 vCPUs (AMD EPYC), summing to 15 min.", "r²SCAN DFPT permittivity and Born charges with their ground state (36 atoms, 3×3×3 k-mesh, further k-points of its own for the field's response): 18 s on 16 vCPUs (AMD EPYC).", "phono3py and our own script, phonon Boltzmann transport with three-phonon scattering and randomly sampled four-phonon processes, after a fit of force constants to given forces (36 atoms, 90 three-phonon q-points): 10 min on 16 vCPUs (AMD EPYC).", "Together these used 6.7 vCPU-hours."]}}